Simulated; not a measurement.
{"series": "About 7.5 foreign atoms per nm² between Ru(0001) and Rh(111)", "what_changes": "their element", "about": "These values are gathered from the members' own records, and the series may have further members that aren't given here. A pair of members is compared in the methods that have both. The methods disagree on it if two put it in opposite orders, each by more than any stated margin, and it's otherwise too close to tell if one is within that margin. Signs are counted likewise. A percentage is null where the mean size is within the margin. Agreement between methods doesn't show that they're right.", "quantities": [{"quantity": "the specific resistance at 300 K, in fΩ m²", "methods_and_checks": ["Landauer transmission at zero bias between perfect leads, by plane-wave DFT, with every method on one structure. The value is 1/G − (1/G₁ + 1/G₂)/2, where G₁ and G₂ are the ballistic conductances of the two leads alone. A join with foreign atoms is in the lowest form that was found with the conductors' faces free to rearrange, and not as a process would leave it. Leads of one conductor are aligned or twinned, so their clean join has no ordinary grain boundary and little or no resistance, whereas two conductors' has its own. Its values can differ twofold between nearly tied forms, or between repeats. This method missed its lab check. On sharp joins of 27 pairs of elemental metals, the main method differed from the resistances measured in cold, mostly sputtered multilayers by a factor of 1.8 on average, with 16 too high, and several off by over threefold. A magnet counted by a quarter of the sum of its two spins' resistances. Without the 4 pairs that mix most in those samples the mean factor was 1.6. Where two pairs' measurements differ by over 75%, it ordered them rightly 83% of the time. Through a layer of h-BN it was many orders of magnitude under the one measurement, whose transferred sheet may not have been in clean contact. We found no usable measurement for a conducting liner, a residue or a compound's join."], "members": [{"member": "C", "note": "It has 7.1 per nm². 9:9 cells of Ru:Rh, with their closest rows 0° apart and strains of up to 0.3%. From the bottom up, the repeat's layers of atoms around the C are 9 Ru / 9 Ru / 3 C / 9 Rh / 1 C / 9 Rh / 9 Rh, with 2.1, 1.2, 1.2, 1.3, 1.0 and 2.2 Å between their mean heights. The plane there that the fewest bonds between the leads' atoms cross has 61% as many as in the lower crystal, counting a bond as fading from 2.77 to 3.09 Å. Other forms, in r²SCAN: 0.55 (0.02 J/m² higher) and 0.52 (0.02 J/m² higher).", "r²SCAN": 0.528, "PBEsol": 0.522, "LAK": 0.538}, {"member": "Cl", "note": "It has 7.1 per nm². 9:9 cells of Ru:Rh, with their closest rows 0° apart and strains of up to 0.3%. From the bottom up, the repeat's layers of atoms around the Cl are 9 Ru / 9 Ru / 4 Cl + 3 Rh / 9 Rh, with 2.1, 2.2 and 2.4 Å between their mean heights. The plane there that the fewest bonds between the leads' atoms cross has 28% as many as in the lower crystal, counting a bond as fading from 2.77 to 3.09 Å. Other forms, in r²SCAN: 1.18 (0.01 J/m² higher) and 1.09 (0.03 J/m² higher).", "r²SCAN": 1.15, "PBEsol": 1.06, "LAK": 1.24}, {"member": "N", "note": "It has 7.1 per nm². 9:9 cells of Ru:Rh, with their closest rows 0° apart and strains of up to 0.3%. From the bottom up, the repeat's layers of atoms around the N are 9 Ru / 9 Ru / 3 N / 1 N / 9 Rh / 9 Rh, with 2.2, 1.0, 0.7, 0.9 and 2.3 Å between their mean heights. The plane there that the fewest bonds between the leads' atoms cross has 33% as many as in the lower crystal, counting a bond as fading from 2.77 to 3.09 Å. Other forms, in r²SCAN: 0.85 (0.02 J/m² higher) and 0.778 (0.04 J/m² higher).", "r²SCAN": 0.852, "PBEsol": 0.825, "LAK": 0.889}, {"member": "O", "note": "It has 7.1 per nm². 9:9 cells of Ru:Rh, with their closest rows 0° apart and strains of up to 0.3%. From the bottom up, the repeat's layers of atoms around the O are 9 Ru / 9 Ru / 1 O / 8 Ru / 3 O / 9 Rh / 9 Rh, with 2.2, 1.0, 1.2, 0.8, 1.7 and 2.2 Å between their mean heights. The plane there that the fewest bonds between the leads' atoms cross has 62% as many as in the lower crystal, counting a bond as fading from 2.77 to 3.09 Å. Other forms, in r²SCAN: 0.582 (0.06 J/m² higher) and 0.633 (0.13 J/m² higher).", "r²SCAN": 0.622, "PBEsol": 0.608, "LAK": 0.642}], "agreement": {"margin": 0.02, "all methods": {"on_each_member's_sign": {"agree": 4, "disagree": 0}, "on_each_pair's_order": {"agree": 6, "disagree": 0}}, "PBEsol against r²SCAN": {"on_each_member's_sign": {"agree": 4, "disagree": 0}, "on_each_pair's_order": {"agree": 6, "disagree": 0}, "mean_difference": -0.0342, "mean_absolute_difference_as_percent_of_the_mean_size": 4.3, "mean_absolute_difference_in_changes_between_members_as_percent_of_their_mean_size": 12.6}, "LAK against r²SCAN": {"on_each_member's_sign": {"agree": 4, "disagree": 0}, "on_each_pair's_order": {"agree": 6, "disagree": 0}, "mean_difference": 0.0393, "mean_absolute_difference_as_percent_of_the_mean_size": 5.0, "mean_absolute_difference_in_changes_between_members_as_percent_of_their_mean_size": 12.3}}}, {"quantity": "the least work of separation that was found, with the foreign atoms free to take either face, in J/m²", "methods_and_checks": ["Plane-wave DFT, at 0 K, with the other methods as single points. A join with foreign atoms is in the lowest form that was found with the conductors' faces free to rearrange, and not as a process would leave it. Leads of one conductor are aligned or twinned, so their clean join has no ordinary grain boundary and little or no resistance, whereas two conductors' has its own. Its values can differ twofold between nearly tied forms, or between repeats. The work of separation is the least that was found for a cut at the join, with the foreign atoms free to take any place on either face, so a fast crack may need more. The leads' atoms only relax after each such move, though that can rebuild a face. None comes from or goes to the bulk on parting, so the faces keep any vacancies of the join. Works of adhesion missed our lab check, on 12 similar pairs, nearly all with Cu. Clean cells at 0 K differed from the measurements, most of which were made hot, by 99% of their size on average (10 too high)."], "members": [{"member": "C", "note": "It has 7.1 per nm². 9:9 cells of Ru:Rh, with their closest rows 0° apart and strains of up to 0.3%. From the bottom up, the repeat's layers of atoms around the C are 9 Ru / 9 Ru / 3 C / 9 Rh / 1 C / 9 Rh / 9 Rh, with 2.1, 1.2, 1.2, 1.3, 1.0 and 2.2 Å between their mean heights. The plane there that the fewest bonds between the leads' atoms cross has 61% as many as in the lower crystal, counting a bond as fading from 2.77 to 3.09 Å.", "r²SCAN": 3.72, "PBEsol": 4.22, "RPBE": 2.97}, {"member": "Cl", "note": "It has 7.1 per nm². 9:9 cells of Ru:Rh, with their closest rows 0° apart and strains of up to 0.3%. From the bottom up, the repeat's layers of atoms around the Cl are 9 Ru / 9 Ru / 4 Cl + 3 Rh / 9 Rh, with 2.1, 2.2 and 2.4 Å between their mean heights. The plane there that the fewest bonds between the leads' atoms cross has 28% as many as in the lower crystal, counting a bond as fading from 2.77 to 3.09 Å.", "r²SCAN": 1.34, "PBEsol": 1.59, "RPBE": 0.62}, {"member": "N", "note": "It has 7.1 per nm². 9:9 cells of Ru:Rh, with their closest rows 0° apart and strains of up to 0.3%. From the bottom up, the repeat's layers of atoms around the N are 9 Ru / 9 Ru / 3 N / 1 N / 9 Rh / 9 Rh, with 2.2, 1.0, 0.7, 0.9 and 2.3 Å between their mean heights. The plane there that the fewest bonds between the leads' atoms cross has 33% as many as in the lower crystal, counting a bond as fading from 2.77 to 3.09 Å.", "r²SCAN": 2.87, "PBEsol": 3.09, "RPBE": 2.05}, {"member": "O", "note": "It has 7.1 per nm². 9:9 cells of Ru:Rh, with their closest rows 0° apart and strains of up to 0.3%. From the bottom up, the repeat's layers of atoms around the O are 9 Ru / 9 Ru / 1 O / 8 Ru / 3 O / 9 Rh / 9 Rh, with 2.2, 1.0, 1.2, 0.8, 1.7 and 2.2 Å between their mean heights. The plane there that the fewest bonds between the leads' atoms cross has 62% as many as in the lower crystal, counting a bond as fading from 2.77 to 3.09 Å. On parting, 1 Rh + 1 Ru of the leads moved by over 1 Å (up to 2.9), and the work includes whatever that rebuilding gains.", "r²SCAN": 2.63, "PBEsol": 2.85, "RPBE": 1.81}], "agreement": {"margin": 0.05, "all methods": {"on_each_member's_sign": {"agree": 4, "disagree": 0}, "on_each_pair's_order": {"agree": 6, "disagree": 0}}, "PBEsol against r²SCAN": {"on_each_member's_sign": {"agree": 4, "disagree": 0}, "on_each_pair's_order": {"agree": 6, "disagree": 0}, "mean_difference": 0.297, "mean_absolute_difference_as_percent_of_the_mean_size": 11.3, "mean_absolute_difference_in_changes_between_members_as_percent_of_their_mean_size": 11.8}, "RPBE against r²SCAN": {"on_each_member's_sign": {"agree": 4, "disagree": 0}, "on_each_pair's_order": {"agree": 6, "disagree": 0}, "mean_difference": -0.778, "mean_absolute_difference_as_percent_of_the_mean_size": 29.5, "mean_absolute_difference_in_changes_between_members_as_percent_of_their_mean_size": 5.0}}}]}